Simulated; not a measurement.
{"formula": "C18H16CdN14O2", "space_group": "P-1", "property": "surface energy and band edges", "of": {"face": "(2 -1 0)", "termination": "H, with H3N at 0.17 Å beneath it as cut"}, "method": {"name": "r²SCAN+rVV10 on a slab, with HSE06 for the band edges that are marked so", "program": "dft", "known_error": "In our tests on ten faces, ionisation energies were on average 0.4 eV off in HSE06 and 0.8 in r²SCAN, and up to 1.1 and 1.7 too low (MgO), and seven faces' affinities 0.3 and 0.4 eV off on average, and up to 0.9 and 1.2; the surface energy is untested."}, "notes": ["The band edges are the crystal's own, and leave out the face's states in the gap.", "Layers, chains or molecules can stay where the learned potential left them, with forces under the limit, so the outer atoms' moves are unsure.", "The slab is bare and stoichiometric. A learned potential (PET-OMat) chose its cut and starting positions, from which r²SCAN+rVV10 relaxed it, with its middle held. A reconstruction may have been missed.", "The remaining notes are on the crystal's structure and ground state.", "The gap in r²SCAN+rVV10 is typically 20 to 30% too narrow, by our tests."], "structure": {"cell": {"a": 7.57, "b": 7.835, "c": 8.785, "alpha": 99.75, "beta": 94.99, "gamma": 108.7}, "sites": [["Cd", "1a", 0, 0, 0], ["C", "2i", 0.1252, 0.3573, 0.2963], ["C", "2i", 0.152, 0.2307, 0.4937], ["C", "2i", 0.2632, 0.7318, 0.5141], ["C", "2i", 0.2864, 0.5732, 0.5499], ["C", "2i", 0.3639, 0.901, 0.6111], ["C", "2i", 0.4095, 0.5831, 0.681], ["C", "2i", 0.397, 0.9081, 0.1597], ["C", "2i", 0.4891, 0.9138, 0.7427], ["C", "2i", 0.5089, 0.7527, 0.7767], ["O", "2i", 0.2019, 0.2476, 0.9003], ["N", "2i", 0.0594, 0.1779, 0.2473], ["N", "2i", 0.0759, 0.0969, 0.3718], ["N", "2i", 0.1722, 0.6951, 0.0025], ["N", "2i", 0.1878, 0.398, 0.4522], ["N", "2i", 0.234, 0.8749, 0.0664], ["N", "2i", 0.2927, 0.6227, 0.0533], ["N", "2i", 0.4364, 0.7525, 0.153], ["H", "2i", 0.1329, 0.4565, 0.2235], ["H", "2i", 0.1719, 0.2142, 0.6129], ["H", "2i", 0.1683, 0.7253, 0.4118], ["H", "2i", 0.2277, 0.3755, 0.9556], ["H", "2i", 0.3251, 0.2445, 0.8747], ["H", "2i", 0.3476, 1.0244, 0.5823], ["H", "2i", 0.4304, 0.4602, 0.7077], ["H", "2i", 0.3964, 0.24, 0.1212]], "relaxed_in": "r²SCAN+rVV10", "starting_structure": "a measured one from the Crystallography Open Database", "slab": {"atoms": 255, "thickness_A": 18.6, "surface_cell": {"a": 8.78, "b": 15.06, "gamma": 77.3}}}, "values": {"surface_energy_J_per_m2": 0.25, "ionisation_energy_eV": 6.34, "electron_affinity_eV": 2.78, "ionisation_energy_hse06_eV": 6.69, "electron_affinity_hse06_eV": 2.39, "gap_at_face_eV": 3.32, "filled_surface_states_above_valence_top_eV": 0.24, "tensile_surface_stress_averaged_over_directions_N_per_m": 0.5, "outer_atoms_move_out_from_slab_middle_A": {"H": 0.19}}, "ground_state": {"method": "r²SCAN+rVV10", "program": "dft", "energy_above_hull_meV_per_atom": 238, "magnetic_order": "none"}, "notes_on_the_results": {"notes": ["The cut breaks 1.5 Cd–N (2.36 Å) bonds per nm², besides 1.5 H···N (1.84 Å) hydrogen bonds, for the two new faces together."]}, "run_times": {"this_property": ["The learned potential PET-OMat, first guess at the structure, which DFT may not use (51 atoms): 26 s on 4 vCPUs (AMD EPYC).", "The learned potential PET-OMat, screening and relaxations of candidate slabs, 5 runs: from 12 s (at most 128 atoms) to 13 min (at most 200 atoms, 7 faces) on 16 vCPUs, summing to 31 min.", "r²SCAN+rVV10 relaxation in a fixed cell, 6 runs (cell with vacuum): from 50 s (153 atoms, 6 k-points, 10 steps) to 3.2 min (102 atoms, 6 k-points, 14 steps) on 16 vCPUs, summing to 9.4 min.", "r²SCAN+rVV10 single point, 12 runs: from 6 s (51 atoms, 30 k-points) to 1.9 min (255 atoms, 6 k-points, cell with vacuum) on 16 vCPUs, summing to 7.0 min.", "r²SCAN+rVV10 single point with band energies, 5 runs: from 6 s (51 atoms, 12 k-points, bands at 1 k-point) to 4.7 min (255 atoms, 6 k-points, bands at 17 k-points, cell with vacuum) on 16 vCPUs, summing to 7.5 min.", "HSE06 single point with band energies (51 atoms, 12 k-points, bands at 3 k-points): 49 s on 16 vCPUs (Intel Xeon).", "HSE06 single point, 3 runs (cell with vacuum): from 1.8 min (102 atoms, 4 k-points) to 2.8 min (153 atoms, 2 k-points) on 16 vCPUs (Intel Xeon), summing to 7.2 min.", "Together these used 17 vCPU-hours.", "These runs were for 3 cuts of its faces together."]}}